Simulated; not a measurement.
{"formula": "MgGa2GeN4", "space_group": "I-42m", "property": "point defect", "of": {"defect": "Ga on Mg's site"}, "method": {"name": "r²SCAN supercell at one k-point, searched from several starting structures in PBEsol, corrected for its size, and set against HSE06's band edges", "program": "VASP 6.6.1, with our DFT code for the band edges and the permittivity, and pydefect 0.10.1 for the correction", "known_error": "This sort of defect wasn't checked systematically, but donors' levels deeper than 0.1 eV were 0.4 eV from measured ones on average, and anion vacancies' 0.6 eV; formation energies were 0.5 eV off for Schottky and Frenkel pairs, nearly all in halides, and a like calculation of neutral oxygen vacancies was 0.8 eV off."}, "notes": ["Charges from +1 to −1 were calculated, in a supercell of 80 atoms whose images lie 9.9 Å apart. There, at one mean-value k-point, away from Γ, VASP relaxed nine defect structures with PBEsol, and then, with r²SCAN, the best at each charge that the defect held. A relaxation stops, often at its first step in the second functional, once it is predicted to gain under 4 meV more in the first or 8 meV in the second, and that gain is counted. One that runs out of steps may have up to 50 meV left. The size correction (after Kumagai and Oba) uses a static permittivity of 9.1 to 9.7 by axis.", "The remaining notes are on the crystal's structure and ground state.", "The gap in r²SCAN is typically 20 to 30% too narrow, by our tests."], "caution": "Some of these results are doubtful; see the notes after them.", "structure": {"cell": {"a": 4.574, "c": 8.815}, "sites": [["Mg", "2a", 0, 0, 0], ["Ga", "4d", 0, 0.5, 0.25], ["Ge", "2b", 0, 0, 0.5], ["N", "8i", 0.2319, 0.2319, 0.3742]], "relaxed_in": "r²SCAN", "starting_structure": "a calculated one from the Alexandria database"}, "values": {"host_band_gap_eV": 3.43, "stable_charges": [1, 0], "transition_levels": [{"charges": "+1/0", "above_valence_band_eV": 3.39, "below_conduction_band_eV": 0.03, "kind": "shallow donor"}], "formation_energy_with_fermi_level_at_valence_band_top_eV": {"+1": -1.75, "0": 1.64}, "formation_energy_with_fermi_level_in_mid_gap_eV": -0.04, "growth_for_these_energies": {"favours_the_defect": "most", "chemical_potentials_from_elements_at_0_K_eV": {"Ga": -0.28, "Mg": -0.88}, "in_equilibrium_with": ["the phases into which the crystal would decompose, in its place", "elemental Ge", "N₂ gas at 1000 K and 1 bar", "solid GaN from the Materials Project", "solid MgGeN₂ from the Materials Project"]}, "opposite_growth": {"chemical_potentials_from_elements_at_0_K_eV": {"Ga": -0.28, "Mg": -0.85}, "in_equilibrium_with": ["the phases into which the crystal would decompose, in its place", "N₂ gas at 1000 K and 1 bar", "solid GaN from the Materials Project", "solid Mg₃N₂ from the Materials Project"], "adds_to_formation_energy_eV": 0.03}}, "ground_state": {"method": "r²SCAN", "program": "our DFT code", "energy_above_hull_meV_per_atom": 24, "magnetic_order": "none"}, "notes_on_the_results": {"notes": ["Aligned by the mean electrostatic potential, HSE06's valence-band top lies 0.57 eV below r²SCAN's, and its conduction-band bottom 0.24 eV above r²SCAN's, whose gap is 2.62 eV with the supercell's settings. Unless it is said below, a deep level stays put while those edges move, so its depth changes by that edge's shift.", "The level (+1/0) is shallow: no deeper state of its electron was found by a search that began in PBEsol, and a hydrogen-like model with a calculated band mass of 0.21 free-electron masses binds it by roughly 0.034 eV.", "At a charge of +1, it has 4 N at 1.97 Å, where Mg had 4 N at 2.06 Å.", "These energies put the crystal 24 meV per atom above its competing phases of other formulas, which is within the functional's error, so it is taken as level with them, which narrows the chemical potentials' range or fixes them.", "At a charge of −1 the extra electrons spread widely from each of the search's usual starting structures that settled in PBEsol, whose conduction band lies too low. So three distorted starting structures were relaxed again at a k-point where that band lies 1.00 eV higher. None gave a settled structure with those electrons localised in the gap. A DX centre isn't ruled out.", "N₂ is taken as no richer than at 1000 K and 1 bar, and all else is at 0 K. With the Fermi level less than 1.75 eV above the valence-band top its energy is below zero, so it would form until it had pushed the Fermi level back.", "Only the nearest neighbours are listed, so longer bonds may be left out. HSE06 often makes so wide a gap too narrow, by a few tenths of an eV or, in the widest, by over 2 eV, so levels may lie further from one edge or both than is given, and one just inside the true gap may be missed. The edges' error also passes into the formation energies of charged states, and of those with a shallow or localised carrier."]}, "run_times": {"this_property": ["Our DFT code, r²SCAN single point (8 atoms, 5×5×5 k-mesh): 6 s on 4 vCPUs (AMD EPYC).", "Our DFT code, HSE06 single point with band energies (8 atoms, 5×5×5 k-mesh, bands at 1 k-point): 22 s on 16 vCPUs (AMD EPYC).", "Our DFT code, r²SCAN single point with band energies (8 atoms, 245 k-points, bands at 4 k-points): 7 s on 4 vCPUs (AMD EPYC).", "Our DFT code, r²SCAN DFPT Γ-point phonons, permittivity and Born charges with their ground state (8 atoms, 147 k-points, further k-points of its own for the field's response): 18 s on 16 vCPUs (AMD EPYC).", "pydefect, finite-size charge corrections, 8 runs: 2 to 3 s each on 4 vCPUs (AMD EPYC), summing to 20 s.", "Its runs, timed or not, include those on the perfect crystal, and any on an element, but not those behind its hull of competing phases."]}}